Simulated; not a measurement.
{"formula": "YRh5Sb2", "space_group": "Immm", "property": "Bader charges", "method": {"name": "r²SCAN, with Bader's analysis of the density", "program": "our DFT code", "known_error": "In our tests on over 100 crystals, our DFT code's and VASP's mean charges of an element differed by 0.01 e in the median, and by about 0.3 e at most, in perchlorates, where our DFT code's match a calculation with all the electrons."}, "notes": ["Sites are numbered by element in the order of the structure's list, and are given only where an element's atoms differ by 0.05 e or more.", "A Bader charge is not an oxidation state: in a salt it's usually smaller, and in an alloy it also counts how the atoms share the space.", "Our own script averages the atoms' charges, and gives any maximum of the density on a bond between two like atoms of a non-metal or metalloid to those atoms.", "Electrons between the atoms, as in an electride, count as an atom's unless the density has a maximum there.", "The values leave out spin–orbit coupling."], "structure": {"cell": {"a": 3.87, "b": 7.16, "c": 10.423}, "sites": [["Y", "2a", 0, 0, 0], ["Rh", "2d", 0.5, 0, 0.5], ["Rh", "8l", 0, 0.1964, 0.3676], ["Sb", "4j", 0.5, 0, 0.2535]], "relaxed_in": "r²SCAN", "starting_structure": "a calculated one from the Alexandria database"}, "values": {"mean_charges_e": {"Y": 1.79, "Rh": -0.51, "Sb": 0.37}, "charges_of_unlike_sites_e": {"Rh1": -0.29, "Rh2": -0.56}, "mean_basin_volumes_Å3": {"Y": 16.0, "Rh": 18.3, "Sb": 18.6}}, "ground_state": {"method": "r²SCAN", "program": "our DFT code", "energy_above_hull_meV_per_atom": 88, "magnetic_order": "none"}, "run_times": {"this_property": ["Our DFT code, r²SCAN single point with Bader charges (8 atoms, 640 k-points): 40 s on 4 vCPUs (Intel Xeon)."]}}